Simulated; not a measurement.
{"formula": "NbMoSe4", "space_group": "P-6m2", "property": "altermagnetism and spin splitting", "method": {"name": "r²SCAN+rVV10", "program": "dft", "known_error": "Its classing of a given order agreed with a second analysis for all 137 antiferromagnets in our tests, so it is as sure as the calculated order and structure."}, "notes": ["In the calculated order, spins are parallel out to 3.39 Å, and opposed in all of the Nb–Nb pairs at 5.87 Å and in 2/3 at 6.78 Å. The real crystal's pattern can be another.", "The remaining notes are on the crystal's structure and ground state.", "r²SCAN+rVV10 can give a metal moments that are too large, or that the real one lacks, and can choose the wrong order."], "caution": "The crystal's structure or ground state is in some doubt; see the notes after the results.", "structure": {"cell": {"a": 3.391, "c": 12.922}, "sites": [["Nb", "1a", 0, 0, 0], ["Mo", "1b", 0, 0, 0.5], ["Se", "2h", "1/3", "2/3", 0.131], ["Se", "2i", "2/3", "1/3", 0.3741]], "relaxed_in": "r²SCAN+rVV10", "starting_structure": "a calculated one from the Materials Project"}, "values": {"is_altermagnet": false, "largest_spin_moment_within_a_sphere_μB": 0.47}, "ground_state": {"method": "r²SCAN+rVV10", "program": "dft", "energy_above_hull_meV_per_atom": 17, "magnetic_order": "antiferromagnetic"}, "notes_on_the_results": {"notes": ["It isn't an altermagnet, since a translation takes one spin's atoms to the other's, which makes the two spins' bands the same at every k-point. None of the orders that were searched is one.", "The remaining notes are on the crystal's structure and ground state.", "In its magnetic order, a distortion shifts atoms by up to 0.01 Å, which is averaged out in the structure that is given.", "The ground state's bands, in r²SCAN+rVV10, touch or overlap only slightly, and that functional can close a real gap."]}}